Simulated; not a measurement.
{"formula": "Mg2Si", "space_group": "Fm-3m", "property": "the optical frequencies, with the atoms that move in each", "method": {"name": "lattice dynamics at Γ, starting from the crystal as relaxed in r²SCAN0", "program": "our DFT code", "run_in": "r²SCAN0", "as_run": ["Our DFT code calculated the vibrations at Γ by perturbation theory in r²SCAN0, for the relaxed crystal."], "in_general": "The harmonic frequencies at the zone centre of the primitive cell are calculated in the ground state's own method and magnetic order, for a metal or an insulator. They leave out the longitudinal shift, anharmonicity and the rest of the zone, so they can't show that a crystal is stable. Against 15 or more crystals' measurements, r²SCAN's and HSE06's highest frequency was typically 2 or 3% off, more if soft. Our DFT code gives the force constants, or VASP the forces on displaced atoms, from which our own scripts take them. The scripts impose the crystal's symmetry and the acoustic sum rule, and find the modes."}, "notes": ["Our DFT code calculated the vibrations at Γ by perturbation theory in r²SCAN0, for the relaxed crystal."], "structure": {"cell": {"a": 6.324}, "sites": [["Mg", "8c", 0.25, 0.25, 0.25], ["Si", "4a", 0, 0, 0]], "relaxed_in": "r²SCAN0", "starting_structure": "a measured one from the Crystallography Open Database"}, "values": {"lowest_optical_vibration_at_Γ_in_cm⁻¹": 269, "highest_vibration_at_Γ_without_the_longitudinal_shift_in_cm⁻¹": 288}, "notes_on_the_results": {"notes": ["Optical vibrations at Γ in cm⁻¹, each with the element that has the largest share of its kinetic energy: 269 (×3, 100% Mg), 288 (×3, 63% Si). In a polar crystal these are the transverse frequencies.", "Each element's frequency in cm⁻¹, if one of its atoms moved in every primitive cell, all in step, with the other atoms held, as a root mean square over sites and directions: Mg 227 and Si 230. The root mean square of all the frequencies at Γ, with the three acoustic ones as zero, is 228 cm⁻¹."]}, "run_times": {"this_calculation": ["Our DFT code, r²SCAN0 DFPT Γ-point phonons with their ground state (3 atoms, 6×6×6 k-mesh): 99 s on 16 vCPUs (Intel Xeon)."]}}